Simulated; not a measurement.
{"material": "amorphous SiO₂/largely crystalline HfO₂ with an oxide layer of Hg, at 3.6×10¹⁴ cations/cm²", "family": "thinner and thicker dipole layers between amorphous silica and largely crystalline hafnia", "design": {"dopant": "Hg", "codopant": null, "share": 50, "cations": 4}, "added_cations_1e14_per_cm2": {"Hg": 3.63}, "method": "Learned potentials made this structure. NEP89 quenched the two films, and PET-MAD relaxed them, and then, with every mass set to 25 u, melted the middle of the stack at 5000 K, held it at 3200 K for 4.5 ps, cooled it to 1400 K in 9 ps and then to 100 K, and relaxed it. r²SCAN at 500 eV (PAW, Γ point, dipole correction) then relaxed it for up to 12 steps, towards 0.12 eV/Å. Atoms tagged 0 stayed where the potentials put them, and those tagged 2 moved as one body. The undoped stacks' and crystalline oxides' values were calculated beforehand in the DFT code, with the same PAW files. A threshold shift is the vacuum step of a blank, which is the same stack with a layer of HfO₂, less this stack's. The blank's layer has as many cations as this one. What HSE06 adds to the blank is taken from a blank with eight. No cell was tested for whether bonds still join the silica to the hafnia.", "check_against_measurements": "At this dose the method failed its check. With La, Al and Y, mean shifts from the blank were 0.165 V off, where predicting no shift gives 0.166, though the three came out in the measured order. From the stack with no layer, which wasn't the check's zero, they were 0.05 V off. The measured values were interpolated or scaled from other doses, and the other elements and quantities are unchecked at this one. No measured shift was compared for Hg.", "limits": "There is no silicon channel, gate metal or fixed charge, and the layer was put at the interface by hand. The potentials have no explicit long-range electrostatics. PET-MAD's energies favour large dipoles more than r²SCAN's do, so it probably exaggerates differences between layers. The slab's free faces can set its gap. The melt's height is fixed by an assumed volume for each oxide, which the added thickness mostly repeats.", "note": "This is one small glass. Its step scatters from glass to glass by 0.6 to 1.2 V, depending on the layer, so only the mean of many is a prediction. A state's shares are as the DFT code divides it among the atoms, and another division would give other shares.", "zero_of_the_shifts": "The blank only adds HfO₂ to HfO₂, which should shift nothing, yet its vacuum step lies 0.21 ± 0.05 V from that of the stack with no layer, for an unknown cause. So the zero of these shifts is unsure by about that much, and those from the blank were mostly more negative than the measured ones.", "threshold_shift_of_all_cells_V": {"mean": -0.625, "standard_error": 0.087, "cells": 96, "mean_from_the_stack_with_no_layer": -0.365}, "left_out_of_the_mean_because": "the gap was under 0.2 eV", "r2SCAN": {"vacuum_step_hafnia_less_silica_eV": 0.722, "slab_gap_eV": 0.02, "highest_filled_state_shares": {"O": 0.86, "Si": 0.01, "Hf": 0.04, "Hg": 0.09}, "lowest_empty_state_shares": {"O": 0.54, "Si": 0.02, "Hf": 0.01, "Hg": 0.43}, "threshold_shift_V": -1.642, "largest_force_left_eV_per_angstrom": 0.063, "dopants": {"Hg": {"effective_coordination_number": 2.29, "oxygen_bond_angstrom": 2.119, "share_of_its_oxygens_on_Si": 0.78, "share_of_its_oxygens_on_Hf": 0.44}}, "Si_O_Si_bridges": 42, "oxygens_on_one_Si": 11, "O_O_bonds": 0}, "structure_from_the_learned_potentials": {"cell_angstrom": [10.5, 10.5, 28.0], "elements": "O Si O Si O O O O O O Si O Si O O O O Si O Si O O O Si O O Si O O O O Si Si Si O O Si O Si O O O O O O O Si Si Si O Si O Si Si O Si O O O O Si O Si Si O O O O O O Si O O Hf O O Hf Hf Hf Hf O Hf O O Hf O Hf Hf Hf Hf O Hf O O O Hf O O Hf Hf O O O O O O O O O O O Hf Hf O O O O O Hf O Hf Hf O Hf Hf O O O Hf O O O O O O O Hf O O O O O O O O O Hg O Hg Hg Hg O", "tags": "01110011101001001010010001100110000011100011000111010000011110111111101121121222211212222111122112211222212212121121222121121112222112111112121111111111", "positions_angstrom": [[3.092, 1.121, 7.705], [8.712, 8.796, 10.948], [5.432, 5.69, 9.686], [6.209, 0.153, 10.588], [2.183, 6.984, 5.914], [3.866, 6.94, 7.955], [1.54, 2.342, 9.525], [9.774, 8.247, 9.857], [3.19, 1.538, 11.322], [9.058, 6.115, 8.623], [3.185, 10.438, 10.957], [5.565, 9.463, 7.547], [1.804, 0.98, 8.671], [0.295, 5.844, 10.565], [3.583, 2.873, 5.891], [0.832, 9.074, 6.553], [9.262, 1.651, 10.144], [8.568, 6.41, 7.113], [2.128, 10.272, 9.697], [7.041, 9.083, 8.108], [3.903, 4.361, 8.188], [0.274, 10.037, 16.956], [1.005, 6.893, 8.226], [4.42, 4.039, 6.674], [9.868, 6.897, 6.223], [5.669, 7.129, 15.998], [6.008, 1.148, 13.456], [9.535, 0.22, 5.544], [8.294, 2.97, 8.174], [0.714, 1.433, 11.901], [4.706, 10.176, 10.348], [8.001, 0.454, 6.077], [0.483, 0.132, 6.279], [3.167, 1.306, 6.1], [6.786, 10.088, 5.339], [8.024, 4.979, 6.49], [1.891, 6.386, 14.323], [3.197, 7.108, 16.84], [7.751, 3.335, 12.542], [7.524, 7.674, 7.355], [7.779, 2.079, 5.899], [0.487, 0.898, 7.726], [7.201, 9.322, 9.835], [8.065, 4.696, 13.315], [7.997, 10.326, 7.606], [5.934, 3.531, 6.881], [3.774, 6.914, 6.31], [7.958, 2.497, 9.702], [1.819, 2.364, 11.125], [2.774, 9.397, 12.09], [7.532, 3.424, 6.822], [3.563, 6.428, 14.386], [3.947, 5.738, 9.061], [5.308, 9.598, 5.95], [4.627, 8.132, 5.598], [0.841, 7.464, 6.702], [4.285, 0.281, 5.532], [6.671, 1.451, 9.746], [6.59, 0.215, 12.143], [9.302, 10.099, 11.677], [9.645, 1.198, 11.65], [4.343, 5.45, 5.846], [10.331, 6.776, 9.361], [4.168, 7.424, 15.538], [7.712, 3.604, 10.883], [1.674, 6.269, 12.694], [1.781, 3.876, 11.644], [2.854, 5.858, 10.256], [8.847, 2.105, 12.715], [1.712, 0.873, 5.468], [1.69, 5.46, 11.317], [6.348, 2.677, 13.004], [3.75, 3.067, 20.654], [6.736, 8.322, 17.318], [2.836, 10.051, 17.052], [8.951, 8.313, 22.609], [1.356, 1.351, 17.253], [10.248, 3.062, 22.237], [2.336, 8.315, 21.136], [5.0, 3.063, 22.238], [6.471, 10.063, 20.846], [6.691, 1.225, 17.164], [6.49, 0.759, 14.937], [9.0, 6.562, 20.651], [9.332, 10.095, 18.533], [8.951, 1.315, 22.608], [10.248, 6.562, 22.236], [10.249, 10.062, 22.237], [7.585, 1.313, 21.133], [1.215, 4.622, 17.161], [2.587, 8.346, 19.029], [4.133, 2.899, 18.426], [8.045, 7.752, 11.909], [9.0, 10.061, 20.651], [3.702, 8.316, 22.612], [1.348, 8.34, 17.351], [10.373, 1.337, 18.722], [3.701, 4.819, 22.613], [2.335, 4.816, 21.137], [4.043, 6.368, 18.61], [5.2, 8.12, 18.681], [0.892, 4.813, 22.659], [3.701, 1.316, 22.611], [8.951, 4.814, 22.609], [1.223, 6.565, 20.848], [4.071, 8.906, 14.859], [9.002, 3.063, 20.65], [6.144, 8.312, 22.657], [1.372, 5.144, 15.173], [6.473, 3.062, 20.848], [0.424, 6.563, 17.205], [4.999, 10.062, 22.238], [4.13, 0.442, 15.476], [7.856, 8.226, 19.013], [6.144, 1.312, 22.659], [8.121, 6.735, 16.838], [1.222, 3.063, 20.849], [1.222, 10.065, 20.849], [7.586, 4.813, 21.133], [7.867, 1.264, 18.989], [2.335, 1.314, 21.137], [9.287, 6.462, 18.555], [10.369, 8.338, 18.805], [7.585, 8.313, 21.134], [4.101, 9.973, 18.608], [2.476, 5.069, 18.917], [0.06, 2.976, 16.847], [3.75, 10.064, 20.653], [4.999, 6.562, 22.237], [6.472, 6.562, 20.846], [3.751, 6.566, 20.653], [7.934, 4.844, 19.069], [7.935, 9.992, 17.053], [0.893, 8.313, 22.661], [5.022, 4.702, 18.34], [2.148, 1.106, 15.226], [9.051, 3.071, 18.442], [5.278, 1.227, 18.836], [10.332, 4.69, 18.672], [0.893, 1.312, 22.661], [1.297, 7.814, 14.902], [6.144, 4.812, 22.659], [4.811, 2.026, 16.58], [2.641, 1.248, 18.974], [5.402, 9.93, 16.956], [2.572, 3.091, 17.189], [8.011, 5.534, 15.183], [7.74, 2.877, 16.941], [4.586, 8.089, 12.62], [1.649, 9.84, 14.114], [6.359, 6.684, 11.193], [4.431, 0.868, 13.529]]}, "structure_after_r2SCAN": {"cell_angstrom": [10.5, 10.5, 28.0], "elements": "O Si O Si O O O O O O Si O Si O O O O Si O Si O O O Si O O Si O O O O Si Si Si O O Si O Si O O O O O O O Si Si Si O Si O Si Si O Si O O O O Si O Si Si O O O O O O Si O O Hf O O Hf Hf Hf Hf O Hf O O Hf O Hf Hf Hf Hf O Hf O O O Hf O O Hf Hf O O O O O O O O O O O Hf Hf O O O O O Hf O Hf Hf O Hf Hf O O O Hf O O O O O O O Hf O O O O O O O O O Hg O Hg Hg Hg O", "tags": "01110011101001001010010001100110000011100011000111010000011110111111101121121222211212222111122112211222212212121121222121121112222112111112121111111111", "positions_angstrom": [[3.092, 1.121, 7.705], [8.757, 8.743, 10.979], [5.434, 5.666, 9.7], [6.23, 0.079, 10.472], [2.183, 6.984, 5.914], [3.866, 6.94, 7.955], [1.566, 2.324, 9.54], [9.825, 8.182, 9.911], [3.194, 1.411, 11.333], [9.058, 6.115, 8.623], [3.205, 10.331, 10.901], [5.565, 9.463, 7.547], [1.804, 0.98, 8.671], [0.312, 5.723, 10.521], [3.583, 2.873, 5.891], [0.832, 9.074, 6.553], [9.195, 1.499, 10.112], [8.568, 6.41, 7.113], [2.13, 10.236, 9.647], [7.041, 9.083, 8.108], [3.903, 4.361, 8.188], [0.582, 9.582, 16.76], [1.005, 6.893, 8.226], [4.42, 4.039, 6.674], [9.868, 6.897, 6.223], [6.045, 6.748, 15.66], [6.164, 0.913, 13.326], [9.535, 0.22, 5.544], [8.294, 2.97, 8.174], [0.702, 1.401, 11.87], [4.73, 10.077, 10.296], [8.001, 0.454, 6.077], [0.483, 0.132, 6.279], [3.167, 1.306, 6.1], [6.786, 10.088, 5.339], [8.024, 4.979, 6.49], [2.138, 6.041, 14.232], [3.577, 6.666, 16.603], [7.685, 3.218, 12.438], [7.524, 7.674, 7.355], [7.779, 2.079, 5.899], [0.487, 0.898, 7.726], [7.228, 9.252, 9.795], [7.934, 4.646, 13.097], [7.997, 10.326, 7.606], [5.934, 3.531, 6.881], [3.774, 6.914, 6.31], [7.924, 2.38, 9.638], [1.852, 2.284, 11.14], [2.785, 9.184, 11.927], [7.532, 3.424, 6.822], [3.818, 6.092, 14.115], [3.947, 5.738, 9.061], [5.308, 9.598, 5.95], [4.627, 8.132, 5.598], [0.841, 7.464, 6.702], [4.285, 0.281, 5.532], [6.618, 1.364, 9.58], [6.781, 0.119, 11.961], [9.376, 10.014, 11.719], [9.644, 1.129, 11.63], [4.343, 5.45, 5.846], [10.353, 6.723, 9.365], [4.511, 7.018, 15.302], [7.629, 3.482, 10.792], [1.718, 6.162, 12.649], [1.883, 3.803, 11.628], [2.861, 5.851, 10.238], [8.846, 2.072, 12.657], [1.712, 0.873, 5.468], [1.712, 5.364, 11.274], [6.331, 2.493, 12.931], [4.085, 2.581, 20.448], [7.063, 7.907, 17.104], [3.147, 9.609, 16.844], [9.286, 7.827, 22.403], [1.659, 0.901, 17.114], [10.583, 2.576, 22.031], [2.672, 7.828, 20.93], [5.335, 2.576, 22.032], [6.806, 9.576, 20.641], [7.008, 0.785, 16.963], [6.751, 0.447, 14.729], [9.335, 6.076, 20.445], [9.633, 9.628, 18.335], [9.286, 0.829, 22.403], [10.583, 6.076, 22.031], [10.584, 9.575, 22.032], [7.92, 0.826, 20.927], [1.521, 4.152, 16.987], [2.956, 7.852, 18.808], [4.436, 2.444, 18.25], [8.06, 7.674, 11.904], [9.335, 9.575, 20.446], [4.037, 7.829, 22.406], [1.681, 7.892, 17.185], [10.704, 0.86, 18.554], [4.036, 4.333, 22.407], [2.67, 4.33, 20.931], [4.369, 5.936, 18.428], [5.545, 7.657, 18.443], [1.227, 4.327, 22.453], [4.036, 0.83, 22.405], [9.286, 4.328, 22.404], [1.558, 6.078, 20.642], [4.357, 8.509, 14.637], [9.336, 2.577, 20.444], [6.48, 7.826, 22.451], [1.715, 4.724, 14.999], [6.808, 2.576, 20.642], [0.775, 6.101, 17.049], [5.334, 9.576, 22.032], [4.395, 0.046, 15.324], [8.207, 7.791, 18.784], [6.479, 0.826, 22.454], [8.46, 6.357, 16.666], [1.557, 2.577, 20.644], [1.558, 9.578, 20.643], [7.921, 4.326, 20.927], [8.2, 0.781, 18.762], [2.67, 0.828, 20.931], [9.65, 6.06, 18.364], [10.722, 7.894, 18.626], [7.92, 7.827, 20.928], [4.432, 9.527, 18.417], [2.802, 4.602, 18.681], [0.361, 2.52, 16.677], [4.085, 9.578, 20.447], [5.334, 6.076, 22.031], [6.806, 6.076, 20.64], [4.086, 6.079, 20.447], [8.268, 4.368, 18.808], [8.249, 9.549, 16.814], [1.228, 7.827, 22.455], [5.347, 4.259, 18.163], [2.401, 0.731, 15.05], [9.383, 2.569, 18.23], [5.605, 0.776, 18.632], [10.63, 4.242, 18.531], [1.228, 0.826, 22.455], [1.576, 7.442, 14.891], [6.479, 4.325, 22.453], [5.1, 1.602, 16.396], [2.986, 0.767, 18.768], [5.702, 9.495, 16.724], [2.868, 2.627, 17.008], [8.174, 5.302, 14.989], [8.068, 2.413, 16.733], [4.487, 7.906, 12.433], [1.722, 9.465, 14.184], [6.555, 6.523, 11.11], [4.626, 0.469, 13.351]]}, "run_times": ["melt and quench of 2 cells with the learned potential PET-MAD, 64 runs (152 atoms): 1,968 to 5,319 s each on 4 vCPUs (AMD EPYC, Intel Xeon).", "r²SCAN relaxation, 122 runs (152 atoms): 125 to 1,780 s each on 16 vCPUs (AMD EPYC, Intel Xeon).", "HSE06 single point, 4 runs (152 atoms): 335 to 426 s each on 16 vCPUs (AMD EPYC)."]}